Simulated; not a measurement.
{"formula": "Y5Pd2Zn", "space_group": "I4/mcm", "property": "relaxed structure and formation energy", "method": {"name": "r²SCAN", "program": "dft", "known_error": "On alloys and other crystals with few anions or none in our tests, it missed measured formation enthalpies by 0.05 eV per atom and volumes by 1.5% on average. Its competing phases and elements may have used any of our builds. Put on one zero, their energies agreed within 0.13 meV per atom in nine of ten, but about one magnetic run in fifty ended in another state."}, "notes": ["A learned potential took the relaxation's first steps, and DFT finished it. No distortion of lower symmetry was looked for, except any that an order of spins or orbitals brings, so the crystal may be unstable against one.", "The hull is built from a list of measured and predicted phases of these elements, in the same method. Most of those were relaxed by a learned potential and then loosely by DFT, which in a few left the potential's cell as it was.", "In our tests the cohesive energies of 22 transition metals missed by 0.4 eV per atom on average, and a compound carries its elements' errors in proportion.", "The states at the Fermi level are averaged over about 0.1 eV.", "A label such as Y1 counts that element's sites, in the structure's order.", "The formation energy is relative to hcp Y (ferromagnetic in r²SCAN, unlike the real metal; the moments lower that metal by about 40 meV per Y atom), fcc Pd (ferromagnetic in r²SCAN, unlike the real metal; the moments lower that metal by about 10 meV per Pd atom) and hcp Zn.", "Our list of phases has no other structure of this formula, so none was compared."], "caution": "Some of these results are doubtful; see the notes after them.", "structure": {"cell": {"a": 7.783, "c": 13.276}, "sites": [["Y", "4c", 0, 0, 0], ["Y", "16l", 0.1611, 0.6611, 0.1433], ["Pd", "8h", 0.3667, 0.8667, 0], ["Zn", "4a", 0, 0, 0.25]], "relaxed_in": "r²SCAN", "before_relaxation": {"source": "a calculated one from the Alexandria database", "space_group": "I4/mcm", "cell": {"a": 7.8, "c": 13.337}, "sites": [["Y", "4c", 0, 0, 0], ["Y", "16l", 0.1607, 0.6607, 0.1438], ["Pd", "8h", 0.3669, 0.8669, 0], ["Zn", "4a", 0, 0, 0.25]]}}, "values": {"formation_energy_eV_per_atom": -0.536, "energy_above_hull_meV_per_atom": 32, "cohesive_energy_eV_per_atom": 4.32, "band_gap_eV": 0.0, "states_at_fermi_level_per_eV_per_atom": 1.02, "unenhanced_sommerfeld_coefficient_mJ_per_K2_per_mol_of_atoms": 2.39, "density_g_per_cm3": 5.97, "volume_Å3_per_atom": 25.13, "magnetic_order": "ferromagnetic", "kind_of_order_is_decided_in_this_method": false, "net_moment_μB_per_formula_unit": 0.7, "dimensions_of_bonding": 3, "is_polar": false, "nearest_neighbours_Å": {"Pd–Pd": 2.94, "Y–Pd": 2.96, "Y–Zn": 3.25}, "neighbours": {"Y1": "4 Pd at 3.04 Å, 2 Zn at 3.32 Å and 8 Y at 3.49 Å", "Y2": "3 Pd (1 at 2.96 and 2 at 2.99 Å), 2 Zn at 3.25 Å and 7 Y at 3.44 to 3.81 Å", "Pd": "1 Pd at 2.94 Å and 8 Y (2 at 2.96, 4 at 2.99 and 2 at 3.04 Å)", "Zn": "10 Y (8 at 3.25 and 2 at 3.32 Å)"}, "lowest_mixture_of_other_formulas": [{"formula": "YPd", "space_group": "Cmcm", "share_of_atoms": 0.375, "formation_energy_eV_per_atom": -0.921, "structure_is_from": "the Materials Project"}, {"formula": "Y2Zn", "space_group": "Pnma", "share_of_atoms": 0.375, "formation_energy_eV_per_atom": -0.273, "structure_is_from": "OQMD"}, {"formula": "Y3Pd", "space_group": "Pnma", "share_of_atoms": 0.25, "formation_energy_eV_per_atom": -0.481, "structure_is_from": "the Materials Project"}], "energy_above_that_mixture_meV_per_atom": 32}, "notes_on_the_results": {"notes": ["The magnetic order is undecided, since the lowest states are too close to rank with confidence. DFT often gives a metal weak moments that the real one lacks, so this one's may not be real."]}, "run_times": {"relaxation_and_ground_state": ["The learned potential PET-MAD, first guess at the structure, which DFT may not use (16 atoms): 12 s on 4 vCPUs (AMD EPYC).", "r²SCAN single point, 3 runs (16 atoms): from 19 s (5×5×5 k-mesh, light settings) to 28 s (245 k-points) on 4 vCPUs, summing to 73 s.", "r²SCAN single point, 8 runs (16 atoms, spin-polarised): from 12 s to 65 s (both of those: 5×5×5 k-mesh, light settings) on 16 vCPUs, summing to 4.8 min.", "r²SCAN relaxation, 2 runs (16 atoms, 5 steps): 17 s (245 k-points) and 32 s (5×5×5 k-mesh, spin-polarised) on 16 vCPUs (AMD EPYC).", "r²SCAN single point with band energies (16 atoms, 245 k-points, bands at 70 k-points, spin-polarised): 94 s on 16 vCPUs (Intel Xeon).", "Together these used 2.0 vCPU-hours."]}}